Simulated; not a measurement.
{"material": "amorphous In₂O₃", "defect": "Ga in place of In", "method": "These results are calculated by density functional theory, in the hybrid HSE06 unless a key names another functional. The film is modelled by 6 periodic cells, with no surface, which were chosen from 8 for a low energy and a wide gap. First the learned potential PET-MAD-S 1.6 quenched them from the melt at about 60 K/ps, with springs to keep hot anions from pairing. r²SCAN then aged each by keeping whichever of over 100 local disturbances lowered it, and r²SCAN+rVV10 relaxed it to zero stress. Plain r²SCAN then relaxed its atoms once more. Each site is a random In atom of a cell. The film only relaxes about the defect, and isn't melted or annealed with it, so an impurity that was there during growth may be bonded otherwise. Our plane-wave PAW DFT code relaxed each charge at fixed volume and spin, first in r²SCAN (500 eV) from distorted starts and from the neighbouring charges' structures, and then in HSE06 (450 eV) from the best of those, at the k-point (¼, ¼, ¼), with Γ too for the band edges. Spin–orbit coupling and zero-point motion are left out. Charged cells have Kumagai and Oba's correction, and vertical levels that of Gake et al., both in our own code, with the film's dielectric constants from perturbation theory in r²SCAN, at Γ in one to three of its cells.", "known_error": "In our tests, mostly on vacancies, H and main-group guests in oxides and nitrides, a site's thermodynamic level in HSE06 moved by 0.05 eV in VASP at the same structures (root mean square), by 0.2 in a cell four times as large, and by 0.2 with 60% more starts, which moved a mean of six sites by 0.1. Most hardly moved, and a few by 1 eV or more. Those starts moved HSE06's vertical levels by 0.4 eV, and formation energies in both HSE06 and r²SCAN by 0.2, apart from two sites in Si₃N₄. Where we compared them, HSE06's gaps of such cells lay from about 1.5 eV under measured ones (SiO₂ and AlN) to about 1 over (Nb₂O₅), so whether a level near an edge is in a real film's gap isn't settled.", "check_against_measurements": "In HSE06, eleven vertical levels in amorphous oxides were 0.9 eV from measured absorption, photoemission and detrapping energies (root mean square), which misses our bar of 0.6, though an absorption also has the attraction that these leave out. The error in a change was 1.2 eV, against 2.1 for predicting none. HSE06's thermodynamic levels in two silicate glasses failed against redox potentials in melts: under 80% of pairs were in order, and changes were worse than predicting none. A melt compensates each charge and these cells don't, and the errors follow the defect's charge, by about 1 eV for each unit.", "definitions": "A level is the Fermi level at which two relaxed charges are equal in energy, whatever barrier lies between them. A vertical level keeps the atoms of its first charge, and has no attraction between electron and hole. Each method's edges are its own highest filled and lowest empty levels of the same cell with nothing added. They can be tail states, and they and the film's own traps can lie on the miscoordinated atoms that a fast quench leaves. U is the level at which a charge gains an electron less that at which it loses one. It is given only at sites where every carrier is on or beside the defect, and the spin on the Ga changes in both steps with no bond between anions made or broken, so its mean needn't be the difference of the mean levels. A carrier counts as spread if under about half of it lies in a sphere of 15 atoms' volume. So small a cell can't hold a shallow, hydrogen-like state. A state with no unpaired electron is spin-restricted. Each method has its own state of each charge, which is the lowest that it found, except that one with a spread carrier has to be 0.7 eV lower to count, and one with a carrier trapped elsewhere 0.5 eV. Charges that weren't tried can be lower, as the film itself can trap further carriers. A bond is any contact within 0.45 Å of the covalent radii's sum that no third atom bridges at over 80°. Formation energies have the Fermi level at the method's own valence edge, and exchange atoms with α-Ga and tetragonal In. They leave out what the glass itself gained, where undoing the defect shows a gain. If the Ga held all the change, its formal valence would be the charge plus 3. An atom's spin or share is that in its Voronoi cell.", "charges_tried": ["+1", "0", "−1", "−2"], "site": "5 of 6", "place_angstrom": [-0.03, 9.4, 11.03], "bonds_of_the_In_that_was_there_in_r2scan": "O at 2.10, O at 2.17, O at 2.19, O at 2.21, O at 2.24, O at 2.28 Å", "the_host_cells_atoms_by_number_of_bonds_in_r2scan": {"In": {"4": 1, "5": 16, "6": 25}, "O": {"3": 18, "4": 45}}, "structure_before_relaxing_made_from_the_r2scan_host": {"lattice_angstrom": [[11.082, 0.088, -0.515], [0.084, 11.219, 0.023], [-0.516, 0.017, 11.372]], "positions_angstrom": {"In1": [3.21, 7.1, 1.6], "In2": [7.76, 7.06, 2.15], "In3": [7.23, 2.77, 7.62], "In4": [1.59, 1.68, 11.07], "In5": [4.67, 5.06, 7.81], "In6": [4.17, 2.0, 8.85], "In7": [0.44, 5.51, 0.31], "In8": [4.69, 6.57, 4.82], "In9": [6.62, 4.74, 10.38], "In10": [10.27, 2.87, 4.94], "In11": [2.03, 4.19, 6.14], "In12": [7.79, 0.8, 4.27], "In13": [5.88, 9.59, 2.87], "In14": [7.46, 8.31, 5.59], "In15": [10.37, 0.81, 7.76], "In16": [8.93, 3.39, 1.87], "In17": [9.41, 5.43, 7.63], "In18": [0.04, 0.72, 2.55], "In19": [10.26, 8.63, 7.57], "In20": [7.61, 4.67, 4.9], "In21": [3.17, 10.27, 1.17], "In22": [5.38, -0.2, 6.3], "In23": [1.41, 6.4, 8.99], "In24": [2.42, 9.97, 8.76], "In25": [5.77, 4.24, 2.2], "In26": [1.27, 4.18, 2.99], "In27": [5.88, 1.47, 0.74], "In28": [9.35, 2.78, 10.25], "In29": [10.54, 6.9, 4.77], "In30": [8.58, 10.85, 1.21], "In31": [5.67, 8.15, 8.27], "In32": [0.11, 8.11, 2.44], "In33": [7.49, 10.87, 8.99], "In34": [2.67, 9.39, 4.57], "In35": [10.71, 10.42, 4.84], "In36": [3.27, 1.39, 3.31], "In37": [5.89, 9.52, -0.27], "In38": [2.15, 0.8, 6.39], "In39": [2.9, 4.56, 11.06], "In40": [8.24, 7.45, 10.25], "In41": [4.92, 3.01, 5.35], "O42": [6.7, 10.21, 4.72], "O43": [1.82, 8.74, 1.4], "O44": [0.97, 8.45, 9.26], "O45": [10.6, 10.17, 0.95], "O46": [9.93, 4.34, 0.31], "O47": [9.5, 8.92, 5.66], "O48": [8.37, 2.82, 3.85], "O49": [9.68, 10.19, 8.94], "O50": [6.86, 9.66, 7.29], "O51": [3.96, 1.11, 5.29], "O52": [8.23, 4.2, 9.09], "O53": [4.55, 5.49, 1.16], "O54": [7.71, 6.32, 0.2], "O55": [0.66, 10.52, 7.33], "O56": [10.6, 7.63, -0.2], "O57": [1.55, 10.74, 10.7], "O58": [6.84, 0.37, 2.34], "O59": [4.86, 2.38, 2.39], "O60": [2.57, 0.8, 8.45], "O61": [7.72, 5.04, 2.74], "O62": [6.73, 0.17, 10.93], "O63": [2.75, 3.33, 4.2], "O64": [5.63, 3.45, 9.09], "O65": [1.21, 6.13, 2.27], "O66": [6.93, 8.95, 9.85], "O67": [3.42, 7.65, 3.67], "O68": [1.97, 0.9, 1.71], "O69": [6.42, 7.64, 3.71], "O70": [8.74, 7.32, 8.28], "O71": [9.57, 11.17, 3.2], "O72": [7.42, 9.04, 1.39], "O73": [0.33, 4.84, 4.98], "O74": [9.01, 3.77, 6.41], "O75": [10.92, 2.77, 2.84], "O76": [11.05, 2.01, 9.34], "O77": [1.33, 0.1, 4.44], "O78": [5.76, 7.34, 6.39], "O79": [4.69, 11.21, 0.14], "O80": [4.67, 8.66, 1.22], "O81": [0.08, 6.66, 7.31], "O82": [2.88, 4.98, 8.99], "O83": [5.43, 4.7, 4.19], "O84": [6.99, 3.3, 0.66], "O85": [9.53, 1.6, 0.71], "O86": [5.79, 12.0, 8.19], "O87": [5.74, 6.25, 9.14], "O88": [3.49, 2.55, 10.79], "O89": [9.59, 0.9, 5.74], "O90": [1.75, 3.68, 0.8], "O91": [9.65, 7.33, 2.91], "O92": [4.15, 9.03, 9.37], "O93": [0.89, 2.47, 6.62], "O94": [6.27, 4.3, 6.54], "O95": [0.7, 8.58, 4.52], "O96": [3.92, 10.51, 3.19], "O97": [3.43, 9.99, 6.46], "O98": [1.84, 6.4, 11.13], "O99": [6.57, 1.68, 5.75], "O100": [8.49, 1.46, 8.64], "O101": [3.35, 5.79, 6.27], "O102": [3.7, 3.16, 7.07], "O103": [-0.19, 5.17, 9.62], "O104": [8.58, 6.38, 5.56], "Ga105": [-0.03, 9.4, 11.03]}}, "gap_in_hse06_ev": 2.21, "gap_in_r2scan_ev": 1.24, "levels": [{"charges": "+1/0", "above_valence_edge_in_hse06_ev": 0.17, "below_conduction_edge_in_hse06_ev": 2.04, "above_valence_edge_in_r2scan_ev": 0.01, "notes_on_hse06": ["Here the spin changes on the atoms beside the Ga, and hardly on the Ga itself."]}, {"charges": "0/−1", "above_valence_edge_in_hse06_ev": null, "below_conduction_edge_in_hse06_ev": null, "notes_on_hse06": ["Here there is no value, as a carrier is spread over the cell at charge −1."]}, {"charges": "−1/−2", "above_valence_edge_in_hse06_ev": null, "below_conduction_edge_in_hse06_ev": null, "notes_on_hse06": ["Here there is no value, as a carrier is spread over the cell at charge −1 and −2."]}], "vertical_levels": [{"from_charge": "+1", "to_charge": "0", "above_valence_edge_in_hse06_ev": 1.44, "below_conduction_edge_in_hse06_ev": 0.77}], "states_in_hse06": [{"charge": "+1", "unpaired_electrons": 1, "carriers": "on or beside the defect", "lowest_of_the_charges_tried_at_fermi_levels": "below 0.17 eV", "formation_energy_in_r2scan_ev": -0.3, "correction_included_in_hse06_ev": 0.01, "bonds_of_the_added_Ga": "O at 1.96, O at 2.00, O at 2.01, O at 2.02, O at 2.07, O at 2.16 Å", "atoms_with_most_spin": [{"atom": "O49", "spin": 0.89, "from_the_added_atom_angstrom": 2.2, "bonds": "Ga at 2.16, In at 2.28, In at 2.42 Å"}], "other_minima": [{"uncorrected_energy_over_this_in_hse06_ev": -0.36, "unpaired_electrons": 1, "carriers": "some trapped elsewhere in the film"}, {"uncorrected_energy_over_this_in_hse06_ev": 0.18, "unpaired_electrons": 1}], "unpaired_electrons_tried_in_either_method": [1], "starts": {"HSE06": 3, "r²SCAN": 15}, "largest_force_ev_per_angstrom": 0.022, "relaxed_positions_of_atoms_that_moved_over_0.15_angstrom": {"In15": [10.55, 1.24, 7.52], "In24": [2.27, 10.01, 8.98], "O44": [0.87, 8.48, 9.51], "O49": [9.55, 9.92, 9.37], "O55": [0.47, 10.48, 7.53], "O57": [1.34, 10.71, 10.83], "O100": [8.6, 1.33, 8.55], "Ga105": [0.06, 9.29, 11.24]}}, {"charge": "0", "unpaired_electrons": 0, "lowest_of_the_charges_tried_at_fermi_levels": "above 0.17 eV", "formation_energy_in_r2scan_ev": -0.29, "bonds_of_the_added_Ga": "O at 1.97, O at 1.98, O at 1.99, O at 2.04, O at 2.13, O at 2.18 Å", "unpaired_electrons_tried_in_either_method": [0], "starts": {"HSE06": 2, "r²SCAN": 7}, "largest_force_ev_per_angstrom": 0.013, "relaxed_positions_of_atoms_that_moved_over_0.15_angstrom": {"In15": [10.54, 1.22, 7.55], "In19": [10.2, 8.69, 7.7], "In24": [2.24, 10.0, 8.98], "In40": [8.36, 7.74, 10.25], "O44": [0.85, 8.47, 9.48], "O49": [9.49, 9.76, 9.44], "O54": [7.87, 6.4, 0.11], "O55": [0.52, 10.53, 7.5], "O57": [1.32, 10.72, 10.84], "O66": [6.77, 8.95, 9.83], "O100": [8.61, 1.35, 8.55], "Ga105": [-0.07, 9.37, 11.18]}}, {"charge": "−1", "unpaired_electrons": 1, "carriers": "some spread over the cell", "bonds_of_the_added_Ga": "O at 1.97, O at 1.98, O at 2.00, O at 2.04, O at 2.12, O at 2.17 Å", "atoms_with_most_spin": [{"atom": "In15", "spin": 0.02, "from_the_added_atom_angstrom": 4.3, "bonds": "O at 2.08, O at 2.15, O at 2.15, O at 2.19, O at 2.31 Å"}], "unpaired_electrons_tried_in_either_method": [1], "starts": {"HSE06": 2, "r²SCAN": 11}, "largest_force_ev_per_angstrom": 0.006, "relaxed_positions_of_atoms_that_moved_over_0.15_angstrom": {"In15": [10.55, 1.22, 7.55], "In19": [10.21, 8.7, 7.69], "In24": [2.24, 10.0, 8.97], "In40": [8.36, 7.74, 10.25], "O44": [0.85, 8.47, 9.48], "O49": [9.49, 9.76, 9.44], "O54": [7.88, 6.4, 0.11], "O55": [0.51, 10.52, 7.5], "O57": [1.32, 10.72, 10.83], "O66": [6.77, 8.95, 9.83], "O100": [8.61, 1.35, 8.55], "Ga105": [-0.07, 9.36, 11.18]}}, {"charge": "−2", "unpaired_electrons": 0, "carriers": "some spread over the cell", "bonds_of_the_added_Ga": "O at 1.97, O at 1.98, O at 2.00, O at 2.04, O at 2.12, O at 2.16 Å", "unpaired_electrons_tried_in_either_method": [0, 2], "starts": {"HSE06": 1, "r²SCAN": 19}, "largest_force_ev_per_angstrom": 0.016, "relaxed_positions_of_atoms_that_moved_over_0.15_angstrom": {"In15": [10.55, 1.22, 7.55], "In19": [10.21, 8.7, 7.69], "In24": [2.24, 9.99, 8.96], "In40": [8.36, 7.75, 10.24], "O44": [0.84, 8.46, 9.48], "O49": [9.48, 9.76, 9.44], "O54": [7.87, 6.41, 0.11], "O55": [0.5, 10.5, 7.51], "O57": [1.32, 10.71, 10.82], "O66": [6.77, 8.95, 9.83], "O100": [8.61, 1.35, 8.55], "Ga105": [-0.07, 9.36, 11.17]}}]}